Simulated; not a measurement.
{"formula": "Ba4CaAl5Sn", "space_group": "P-6m2", "property": "orbital make-up of the electronic states", "method": {"name": "r²SCAN, with Löwdin's projections of the states", "program": "our DFT code", "known_error": "In our tests on 61 crystals, our DFT code and VASP agreed within 0.05 eV on a centre and 1 point on a share nine times in ten, but another choice of orbitals often changes a share by 10 to 60% of itself, and typically moves a centre by 0.1 eV, or by 0.3 for an early metal's d and 0.7 for a metal's p."}, "notes": ["Our DFT code projects the states on free atoms' orbitals, made orthogonal by Löwdin's method, and our own script averages over energy, so counts and shares are approximate.", "A shell's centre is the mean energy of the middle 80% of its filled states, over all its element's atoms, and its marks are the means around their 10% and 90% points. Its count includes its share of the bonds, so a formally empty shell has one too.", "Energies are from the Fermi level, and states are counted down to −17 eV. A shell may have gaps between its marks, so its centre is a mean and needn't be a level. Weight in a distant band can pull a mark far out, and the centre too.", "Densities of states are of both spins, and are converged to about 5%, except beside narrow peaks and in dips. Those at the Fermi level are averaged over about 0.1 eV, so beside a steep edge they take in its tail.", "The rest of the states lies in shells that aren't named, such as most elements' outer s, or in no orbital, as between the atoms. Most metals' empty p shells aren't projected on, so their neighbours' counts and shares take in part of that weight.", "The empty d shells of Ba and Ca are projected on for the shares, and not for the counts.", "The d shells of Ba and Ca are wide enough to take in part of the neighbours' states, so their weight at the Fermi level can be too high.", "These states are calculated without spin–orbit coupling, which would split Ba 5p and Sn 5p."], "structure": {"cell": {"a": 5.954, "c": 11.026}, "sites": [["Ba", "2g", 0, 0, 0.3256], ["Ba", "2h", "1/3", "2/3", 0.1953], ["Ca", "1e", "2/3", "1/3", 0], ["Al", "2i", "2/3", "1/3", 0.3175], ["Al", "3k", 0.4911, 0.5089, 0.5], ["Sn", "1a", 0, 0, 0]], "relaxed_in": "r²SCAN", "starting_structure": "a calculated one from the Open Quantum Materials Database"}, "values": {"filled_shells": {"Ba 5p": {"electrons_per_atom": 5.9, "centre_eV": -14.07, "lower_mark_eV": -14.6, "upper_mark_eV": -13.4}, "Al 3p": {"electrons_per_atom": 2.6, "centre_eV": -2.18, "lower_mark_eV": -6.8, "upper_mark_eV": -0.4}, "Sn 5s": {"electrons_per_atom": 1.7, "centre_eV": -6.51, "lower_mark_eV": -6.6, "upper_mark_eV": -5.9}, "Sn 5p": {"electrons_per_atom": 4.3, "centre_eV": -1.09, "lower_mark_eV": -2.0, "upper_mark_eV": -0.4}}, "states_at_the_fermi_level_per_eV_per_atom": 0.22, "mean_states_per_eV_per_atom_in_ranges_from_the_fermi_level": {"−1.5 to 0 eV": 0.71, "−0.3 to 0 eV": 0.47, "0 to 0.3 eV": 0.22, "0 to 1.5 eV": 0.54}, "shares_at_the_fermi_level_percent": {"Al 3p": 42, "Ba 5d": 31, "Sn 5p": 12, "Ca 3d": 5, "the rest": 9}, "states_at_the_fermi_level_per_eV_per_atom_of_its_element": {"Ba 5d": 0.19, "Ca 3d": 0.13, "Al 3p": 0.2, "Sn 5s": 0.005, "Sn 5p": 0.29}}, "ground_state": {"method": "r²SCAN", "program": "our DFT code", "energy_above_hull_meV_per_atom": 12, "magnetic_order": "none"}, "notes_on_the_results": {"notes": ["Within 1.5 eV of the Fermi level the density of states, per eV and atom and averaged over about 0.1 eV, is highest (1.01) at +0.85 eV. Within 1.5 eV of the Fermi level it is lowest (0.13) at +0.45 eV."]}, "run_times": {"this_property": ["Our DFT code, r²SCAN single point with density of states, 2 runs (11 atoms, 196 k-points, 1,014-point k-mesh for the density of states): 28 to 32 s each on 16 vCPUs (AMD EPYC).", "Of these, the runs added for the analysis of the shells (methods run: r²SCAN) used 7.5 vCPU-minutes.", "Of these, the runs added for the analysis of the Fermi level (methods run: r²SCAN) used 8.5 vCPU-minutes.", "A calculation may also rest on runs that weren't added for it."]}}